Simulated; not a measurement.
{"formula": "Mn2P3O10", "space_group": "P-1", "property": "band gap and magnetic moments under pressure", "method": {"name": "r²SCAN+U (U = 1.7 eV on Mn), from cells of slightly less and more volume with the shape and atoms relaxed, at 0 K", "program": "dft", "known_error": "In our tests of r²SCAN on nine mostly stiff crystals without moments, the gap's dE/d ln V was on average 1.0 eV from the measured one and its dE/dP 7 meV per GPa, though a soft crystal's error per GPa can be many times that, and those tests say nothing of a magnet's slopes."}, "notes": ["The remaining notes are on the crystal's structure and ground state.", "In our tests on oxides, the gap in r²SCAN with a U missed measured ones by 0.5 eV on average, and was about as often too wide as too narrow.", "r²SCAN+U can choose the wrong magnetic order, or give one to a crystal that really has none."], "caution": "Some of these results are doubtful; see the notes after them.", "values": {"gap_slope_with_pressure_meV_per_GPa": null, "gap_slope_with_log_volume_eV": null, "least_direct_gap_slope_with_log_volume_eV": null, "log_moment_slope_with_log_volume": 0.03, "hydrostatic_bulk_modulus_GPa": 35.6}, "structure": {"cell": {"a": 7.787, "b": 8.437, "c": 8.474, "alpha": 62.84, "beta": 70.95, "gamma": 72.26}, "sites": [["Mn", "2i", 0.0164, 0.2117, 0.2359], ["Mn", "2i", 0.4801, 0.741, 0.7995], ["P", "2i", 0.1887, 0.1017, 0.5668], ["P", "2i", 0.2262, 0.1051, 0.8895], ["P", "2i", 0.2949, 0.4064, 0.906], ["O", "2i", 0.0272, 0.181, 0.4743], ["O", "2i", 0.0733, 0.1194, 0.0496], ["O", "2i", 0.1268, 0.1743, 0.7272], ["O", "2i", 0.1332, 0.5369, 0.8329], ["O", "2i", 0.207, 0.8918, 0.6629], ["O", "2i", 0.2466, 0.3024, 0.1183], ["O", "2i", 0.3501, 0.2515, 0.8278], ["O", "2i", 0.3507, 0.9268, 0.9137], ["O", "2i", 0.3686, 0.1577, 0.4551], ["O", "2i", 0.4667, 0.4794, 0.8586]], "relaxed_in": "r²SCAN+U (U = 1.7 eV on Mn)", "starting_structure": "a calculated one from the Alexandria database"}, "ground_state": {"method": "r²SCAN+U", "program": "dft", "energy_above_hull_meV_per_atom": 43, "band_gap_eV": 1.3, "magnetic_order": "ferromagnetic"}, "notes_on_the_results": {"notes": ["With 2% less and more volume (steps of 0.02 in ln V), and the shape and atoms relaxed, in the same magnetic order, the pressure changes by +0.78 and −0.64 GPa, which is a bulk modulus of 35.6 GPa. Each 1% of volume changes a by 0.64%, b by 0.07% and c by 0.03%, and the angles too.", "The r²SCAN+U gap changes by −35 meV when squeezed and by +51 meV when stretched. Those make no single slope. The squeezed side alone gives a dE/d ln V of 1.74 eV and the stretched side 2.56, and neither counts as a result.", "The least direct gap changes by −30 meV when squeezed and by +47 meV when stretched. Those make no single slope. The squeezed side alone gives a dE/d ln V of 1.48 eV and the stretched side 2.34, and neither counts as a result.", "The integral of the spin density's size, which is 0.62 μB per atom, changes by −0.06% when squeezed and by +0.05% when stretched, so d ln m/d ln V is 0.03. The net moment doesn't change.", "The remaining notes are on the crystal's structure and ground state.", "The crystal's relaxation began in space group C2/c with 30 atoms in the primitive cell, and didn't keep that symmetry."]}, "run_times": {"this_property": ["r²SCAN+U relaxation in a fixed cell, 11 runs (60 atoms, 48 k-points, spin-polarised): from 4.3 min (6 steps) to 8.9 min (7 steps) on 16 vCPUs (Intel Xeon), summing to 82 min.", "r²SCAN+U single point, 3 runs (30 atoms, 100 k-points, spin-polarised): 52 to 79 s each on 16 vCPUs (Intel Xeon), summing to 3.3 min.", "r²SCAN+U single point with band energies, 3 runs (30 atoms, 100 k-points, bands at 55 k-points, spin-polarised): 68 to 98 s each on 16 vCPUs (Intel Xeon), summing to 4.0 min.", "Together these used 24 vCPU-hours."]}}